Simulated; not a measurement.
{"formula": "Y1.75Ca0.25Ru2O7", "space_group": "Fd-3m", "property": "random alloy", "of": {"alloy": "(Y1-xCax)2Ru2O7", "x": 0.125}, "method": {"name": "r²SCAN on a special quasirandom cell of 88 atoms, at 0 K and without the entropy of mixing", "program": "The DFT code, and icet 4.0 for the arrangement", "known_error": "We have no test on such alloys, and in our tests on eight alloys of two metals, the mixing energy missed the measured or fitted one by 17 meV per atom on average, and by 48 in Cu–Au."}, "notes": ["In our tests two codes' mixing energies differed by up to 1.3 meV per atom, which here would be 0.07 eV in the interaction parameter.", "In our tests on metals, r²SCAN made strong magnets' moments 14% too large on average, and gave moments to many that have no magnetic order, which can also shift a mixing energy.", "Without a U, r²SCAN's gap in a compound with moments on an open d shell can be several times too narrow, or missing.", "Spin–orbit coupling is left out, though it is strong on Ru, and can change or remove the moments, and with them the order and any gap.", "The cell holds only 2 Ca atoms, so it is a rough stand-in for a random alloy.", "The distances are means over each shared site's 8 nearest atoms."], "structure": {"origin_choice": 2, "cell": {"a": 10.153}, "sites": [[{"Y": 0.875, "Ca": 0.125}, "16c", 0, 0, 0], ["Ru", "16d", 0.5, 0.5, 0.5], ["O", "8a", 0.125, 0.125, 0.125], ["O", "48f", 0.4162, 0.125, 0.125]], "relaxed_in": "r²SCAN", "starting_structure": "one between the relaxed Y2Ru2O7 and Ca2Ru2O7, both begun in the structure of Y2Ru2O7, which is a calculated one from the Materials Project"}, "values": {"mixing_energy_meV_per_atom": -8.9, "interaction_parameter_eV_per_shared_site": -0.449, "formation_energy_eV_per_atom": -2.406, "net_spin_moment_μB_per_atom": 0.0, "mean_sizes_of_spin_moments_in_atomic_spheres_μB": {"Ru": 1.2}, "density_g_per_cm3": 6.09, "volume_Å3_per_atom": 11.89, "volume_above_vegards_law_percent": 0.0, "mean_nearest_neighbour_distances_Å": {"Y–O": 2.39, "Ca–O": 2.47}}, "ground_state": {"method": "r²SCAN", "program": "dft", "energy_above_hull_meV_per_atom": 0}, "notes_on_the_results": {"notes": ["The cell has no gap in r²SCAN, so HSE06 wasn't run.", "The mixing energy takes the end members on the cell's own k-points, and would be −8.9 meV per atom with them on their usual meshes. In our tests on small cells of metals, the k-points left errors of up to 4 meV per atom in the mixing energy.", "The cell's spins were started in the antiferromagnetic order that was found for Y2Ru2O7. No other start was tried, so a lower state may exist, and a real alloy's spins may be disordered. The mixing energy is taken from each end member's own lowest state, which for Ca2Ru2O7 is antiferromagnetic.", "The structure is the supercell's average, in Y2Ru2O7's symmetry, and the atoms lie up to 0.16 Å from its sites. A learned potential took the relaxation's first steps, and DFT finished it.", "The formation energy is relative to hcp Y (ferromagnetic in r²SCAN, unlike the real metal; the moments lower that metal by about 40 meV per Y atom), fcc Ca, hcp Ru and O₂ molecules."]}, "run_times": {"this_property": ["r²SCAN single point, 4 runs (22 atoms): from 7 s (5×5×5 k-mesh, light settings) to 12 s (128 k-points, spin-polarised, light settings) on 4 vCPUs (AMD EPYC), summing to 41 s.", "r²SCAN single point, 10 runs (spin-polarised): from 8 s (22 atoms, 5×5×5 k-mesh, light settings) to 45 s (44 atoms, 245 k-points) on 16 vCPUs (AMD EPYC), summing to 3.9 min.", "r²SCAN relaxation, 3 runs (spin-polarised): from 15 s (22 atoms, 6×6×6 k-mesh, 5 steps) to 91 s (44 atoms, 72 k-points, 6 steps) on 16 vCPUs (AMD EPYC), summing to 2.3 min.", "r²SCAN single point with band energies, 2 runs (44 atoms, 72 k-points, spin-polarised): 43 s (bands at 8 k-points) and 76 s (bands at 48 k-points) on 16 vCPUs (AMD EPYC).", "The learned potential PET-MAD, first guess at the structure, which DFT may not use (22 atoms): 11 s on 4 vCPUs (Intel Xeon).", "r²SCAN single point, 5 runs (22 atoms): from 9 s (5×5×5 k-mesh, light settings) to 17 s (5×5×5 k-mesh, spin-polarised, light settings) on 4 vCPUs (AMD EPYC), summing to 63 s.", "r²SCAN single point, 13 runs (spin-polarised): from 9 s (22 atoms, 5×5×5 k-mesh, light settings) to 11 min (88 atoms, 100 k-points) on 16 vCPUs, summing to 23 min.", "r²SCAN relaxation, 5 runs (spin-polarised): from 12 s (22 atoms, 4×4×4 k-mesh, 5 steps) to 6.5 min (88 atoms, 3×3×3 k-mesh, 6 steps) on 16 vCPUs (AMD EPYC), summing to 9.4 min.", "r²SCAN single point with band energies, 3 runs (44 atoms, 72 k-points, spin-polarised): from 39 s (bands at 7 k-points) to 97 s (bands at 49 k-points) on 16 vCPUs (AMD EPYC), summing to 3.7 min.", "The learned potential PET-OMat, relaxations of the shaken end members, with the choice of their supercell (88 atoms): 30 s on 4 vCPUs (Intel Xeon).", "icet and the learned potential PET-OMat, search for a special quasirandom structure, and its relaxation to start DFT from (88 atoms): 47 s on 4 vCPUs (AMD EPYC).", "Together these used 12 vCPU-hours.", "Its runs, timed or not, include those on its pure end members."]}}